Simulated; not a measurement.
{"formula": "Ca2Pd7ZnP3", "space_group": "I-4m2", "property": "optical response and colour of a metal", "method": {"name": "r²SCAN", "program": "dft", "known_error": "In our tests on 21 metals, its reflectance near 633 nm missed the measured one by 4 percentage points in the median, but by 19 to 28 in copper, TiN and AuAl₂, and in an earlier test by 38 in VN."}, "notes": ["The spectrum is that of independent particles, without local fields or spin–orbit coupling. The free electrons' damping isn't calculated, but taken as 0.1 eV. The transitions between bands are smeared by 0.1 eV, and their lifetimes, which would smooth peaks and dips, are left out.", "A reflectance is a flat surface's at normal incidence, and the colour is that of its mirror reflection in daylight. They and ε are means over polarisations. The film is free-standing and has that mean ε, and the sunlight is AM1.5G. The sphere is far smaller than the wavelength, and a value for a range is a mean over photon energy. The dip is the lowest clear local minimum from 390 to 750 nm, and its place is only rough.", "The lowest plasmon is taken as the first energy at which ε₁ rises through zero with an ε₂ under 2, or under 5 if that zero is sharp. The strongest peak of energy loss can lie far higher. Over 8 eV ε₁ often grazes zero, so the plasmon can be many eV wide, and another zero could have counted. Its energy hasn't been tested against measurement."], "structure": {"cell": {"a": 4.089, "c": 25.966}, "sites": [["Ca", "4e", 0, 0, 0.337], ["Pd", "2a", 0, 0, 0], ["Pd", "4e", 0, 0, 0.2092], ["Pd", "4f", 0, 0.5, 0.0704], ["Pd", "4f", 0, 0.5, 0.5714], ["Zn", "2b", 0, 0, 0.5], ["P", "2c", 0, 0.5, 0.25], ["P", "4e", 0, 0, 0.1198]], "relaxed_in": "r²SCAN", "starting_structure": "a calculated one, made by putting other elements into a structure from the Materials Project or the Crystallography Open Database and relaxing it with the learned potential PET-OMat"}, "values": {"unscreened_plasma_energy_of_free_electrons_eV": 3.15, "least_unscreened_plasma_energy_over_polarisations_eV": 1.18, "polarisation_of_plasmon_and_onset": "across c", "lowest_plasmon_eV": 13.22, "interband_onset_eV": null, "reflectance_percent": {"450 nm": 49, "550 nm": 55, "633 nm": 48, "650 nm": 49}, "permittivity_at_633_nm": {"ε1": 0.26, "ε2": 14}, "dip_in_reflectance": {"wavelength_nm": 620, "reflectance_percent": 47}, "interband_ε2": {"0.5 eV": 36, "0.75 eV": 40, "1 eV": 53, "1.25 eV": 35, "1.5 eV": 24, "2 eV": 15, "3 eV": 9.9, "5 eV": 5.0}, "colour_CIELAB": {"L*": 77, "a*": -4, "b*": 3, "C*": 5}, "sunlight_absorbed_by_an_opaque_piece_percent": 41, "daylight_through_a_10_nm_film_percent": 28, "width_of_hyperbolic_range_eV": 0.03, "absorption_of_a_small_sphere_in_water_um2_per_um3": {"400 to 700 nm": 21, "700 to 1350 nm": 5.5}, "mean_interband_ε2_from_800_to_2500_nm": 39}, "ground_state": {"method": "r²SCAN", "program": "dft", "energy_above_hull_meV_per_atom": 0, "magnetic_order": "none"}, "notes_on_the_results": {"notes": ["The free electrons' plasma energy is 3.15 eV (3.8 across c and 1.2 along c). The plasmon is given for light polarised across c, where the crystal conducts best. That polarisation's ε₁ first rises through zero at 2.01 eV, but with an ε₂ of 12 that is too damped to count as a plasmon. The lowest zero that is sharp, or has little loss, is the plasmon at 13.22 eV.", "Up to 8 eV, the mean ε₂ of the transitions between bands has local peaks of 53 at 1.0 eV and 18 at 2.2 eV. For light polarised across c, the ε₂ of the transitions between bands is already over 1 at 0.3 eV, the lowest energy that is looked at, so no onset is given. A clear window, in which it stays under 1 just above the plasmon, is looked for only where the plasmon lies under 5 eV.", "At 633 nm, by axis, ε is −0.98 + 11i across c and 2.7 + 18i along c. Depending on the polarisation, it reflects 46% across c and 50% along c, a contrast of 4 points.", "Between 0.5 and 5 eV, a small sphere of it in water absorbs with its most prominent peak at 1.88 eV, where its cross-section for each volume is 16 μm² per μm³ and ε is −2.9 + 12i for the polarisation that absorbs most. By 5 eV that cross-section has risen further, to 65. The sphere's plasmon needs ε₁ near −3.5 and a small ε₂.", "From 0.3 eV, the lowest energy that is looked at, to 1.09 eV, ε₁ is negative for one polarisation and positive for another, and that is the widest of several such stretches. But to count as hyperbolic it has to be larger in size than ε₂ in both, and no such range is 0.05 eV wide. Within that stretch it comes nearest at 0.30 eV, where ε is −115 + 108i across c and 38 + 22i along c."]}, "run_times": {"this_property": ["r²SCAN single point with independent-particle optics (13 atoms, 288 k-points, 200 bands, k·p interpolation between the k-points): 3.5 min on 4 vCPUs (AMD EPYC)."]}}